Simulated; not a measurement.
{"formula": "MgZrBi", "space_group": "P4/nmm", "property": "orbital make-up of the electronic states", "method": {"name": "r²SCAN, with Löwdin's projections of the states", "program": "our DFT code", "known_error": "In our tests on 61 crystals, our DFT code and VASP agreed within 0.05 eV on a centre and 1 point on a share nine times in ten, but another choice of orbitals often changes a share by 10 to 60% of itself, and typically moves a centre by 0.1 eV, or by 0.3 for an early metal's d and 0.7 for a metal's p."}, "notes": ["Our DFT code projects the states on free atoms' orbitals, made orthogonal by Löwdin's method, and our own script averages over energy, so counts and shares are approximate.", "A shell's centre is the mean energy of the middle 80% of its filled states, over all its element's atoms, and its marks are the means around their 10% and 90% points. Its count includes its share of the bonds, so a formally empty shell has one too.", "Energies are from the Fermi level, and states are counted down to −17 eV. A shell may have gaps between its marks, so its centre is a mean and needn't be a level. Weight in a distant band can pull a mark far out, and the centre too.", "Densities of states are of both spins, and are converged to about 5%, except beside narrow peaks and in dips. Those at the Fermi level are averaged over about 0.1 eV, so beside a steep edge they take in its tail.", "The rest of the states lies in shells that aren't named, such as most elements' outer s, or in no orbital, as between the atoms. Most metals' empty p shells aren't projected on, so their neighbours' counts and shares take in part of that weight.", "These states are calculated without spin–orbit coupling, which would split Bi 6p."], "values": {"filled_shells": {"Zr 4d": {"electrons_per_atom": 3.4, "centre_eV": -1.32, "lower_mark_eV": -4.0, "upper_mark_eV": -0.3}, "Bi 6s": {"electrons_per_atom": 1.8, "centre_eV": -11.12, "lower_mark_eV": -11.6, "upper_mark_eV": -8.5}, "Bi 6p": {"electrons_per_atom": 4.2, "centre_eV": -2.76, "lower_mark_eV": -4.6, "upper_mark_eV": -1.0}}, "states_at_the_fermi_level_per_eV_per_atom": 0.24, "mean_states_per_eV_per_atom_in_ranges_from_the_fermi_level": {"−1.5 to 0 eV": 0.71, "−0.3 to 0 eV": 0.53, "0 to 0.3 eV": 0.2, "0 to 1.5 eV": 0.22}, "shares_at_the_fermi_level_percent": {"Zr 4d": 85, "Bi 6p": 6, "the rest": 8}, "states_at_the_fermi_level_per_eV_per_atom_of_its_element": {"Zr 4d": 0.62, "Bi 6s": 0.001, "Bi 6p": 0.044}}, "structure": {"origin_choice": 2, "cell": {"a": 4.405, "c": 7.555}, "sites": [["Mg", "2c", 0.25, 0.25, 0.3106], ["Zr", "2a", 0.75, 0.25, 0], ["Bi", "2c", 0.25, 0.25, 0.7045]], "relaxed_in": "r²SCAN", "starting_structure": "a calculated one from the Alexandria database"}, "ground_state": {"method": "r²SCAN", "program": "our DFT code", "energy_above_hull_meV_per_atom": 0, "magnetic_order": "none"}, "notes_on_the_results": {"notes": ["Within 1.5 eV of the Fermi level the density of states, per eV and atom and averaged over about 0.1 eV, is highest (1.08) at −0.50 eV. It stays above half of that from −1.13 to −0.18 eV. Within 1.5 eV of the Fermi level it is lowest (0.13) at +0.55 eV."]}, "run_times": {"this_property": ["Our DFT code, r²SCAN single point with density of states (6 atoms, 320 k-points, 2,025-point k-mesh for the density of states): 29 s on 4 vCPUs (AMD EPYC)."]}}